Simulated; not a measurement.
{"series": "Core levels of the products of the adsorption of F2 on amorphous SiO₂", "what_changes": "how the surface is ended", "about": "These values are gathered from the members' own records, and the series may have further members that aren't given here. A pair of members is compared in the methods that have both. The methods disagree on it if two put it in opposite orders, each by more than any stated margin, and it's otherwise too close to tell if one is within that margin. Signs are counted likewise. A percentage is null where the mean size is within the margin. Agreement between methods doesn't show that they're right.", "quantities": [{"quantity": "F 1s binding energy from the clean face's vacuum level, in eV", "methods_and_checks": ["Plane-wave PAW DFT in VASP 6.6.1, as the difference of total energies with and without a core hole, corrected on a surface for the hole's periodic images. Each functional takes the same structure, which r²SCAN+rVV10 in our DFT code relaxed, mostly from a learned potential's proposal. Each element's binding energies are tied to one measured line, so the functionals' agreement on their size shows little, and it's their changes between members that test them. The runs have a frozen core, and on our test molecules r²SCAN's 2p shifts of Al, Si, P and S were on average 6 to 7% larger than all-electron PySCF's, by up to 0.6 eV, and some metals' were off by as large a share or more. A small shift whose initial- and final-state parts nearly cancel can be off by a larger one. A member with unlike atoms of an element gives the sort that its note names. Unless the quantity names an element, that atom can be of another element from one member to the next, as the one that binds comes first. Outside metals each face has its own zero, its vacuum level, so a change of binding energy between faces includes that of their potentials, and spectra wouldn't show it as it stands. Members can differ in their site and coverage, and their own records have the known errors."], "members": [{"member": "amorphous SiO₂ with 4.1 Si–CH₃ per nm²", "note": "1s of F, bonded to Si of the surface; its sort is unchecked against measurements", "r²SCAN": 691.66, "HSE06": 691.59, "PBEsol": 691.6}, {"member": "amorphous SiO₂ with 4.1 OH per nm²", "note": "1s of F, bonded to O of the surface; its own record has a doubt; its sort is unchecked against measurements. Its energy was slow to settle, probably as electrons drifted into a level that the hole pulls down, so every functional's value may include some or all of that transfer. Its values, but for PBEsol's, are from a second start, which stops sooner, with less transfer of electrons, and where a transfer is real the first may be the better.", "r²SCAN": 692.82, "HSE06": 693.19, "PBEsol": 692.59}, {"member": "dried amorphous SiO₂, with strained, exposed Si and 1.4 free OH per nm²", "note": "1s of F, bonded to Si of the surface; the mean of 1 at 692.29 and 1 at 692.81 in r²SCAN; its sort is unchecked against measurements", "r²SCAN": 692.55, "HSE06": 692.53, "PBEsol": 692.5}], "agreement": {"margin": 0.1, "all methods": {"on_each_member's_sign": {"agree": 3, "disagree": 0}, "on_each_pair's_order": {"agree": 2, "disagree": 0, "too_close_to_tell": 1}}, "HSE06 against r²SCAN": {"on_each_member's_sign": {"agree": 3, "disagree": 0}, "on_each_pair's_order": {"agree": 3, "disagree": 0}, "mean_difference": 0.0933, "mean_absolute_difference_as_percent_of_the_mean_size": 0.0, "mean_absolute_difference_in_changes_between_members_as_percent_of_their_mean_size": 37.9}, "PBEsol against r²SCAN": {"on_each_member's_sign": {"agree": 3, "disagree": 0}, "on_each_pair's_order": {"agree": 2, "disagree": 0, "too_close_to_tell": 1}, "mean_difference": -0.113, "mean_absolute_difference_as_percent_of_the_mean_size": 0.0, "mean_absolute_difference_in_changes_between_members_as_percent_of_their_mean_size": 15.5}}}, {"quantity": "shift from free F2's F bonded to F, in eV", "methods_and_checks": ["Plane-wave PAW DFT in VASP 6.6.1, as the difference of total energies with and without a core hole, corrected on a surface for the hole's periodic images. Each functional takes the same structure, which r²SCAN+rVV10 in our DFT code relaxed, mostly from a learned potential's proposal. Each element's binding energies are tied to one measured line, so the functionals' agreement on their size shows little, and it's their changes between members that test them. The runs have a frozen core, and on our test molecules r²SCAN's 2p shifts of Al, Si, P and S were on average 6 to 7% larger than all-electron PySCF's, by up to 0.6 eV, and some metals' were off by as large a share or more. A small shift whose initial- and final-state parts nearly cancel can be off by a larger one. A member with unlike atoms of an element gives the sort that its note names. Unless the quantity names an element, that atom can be of another element from one member to the next, as the one that binds comes first. Outside metals each face has its own zero, its vacuum level, so a change of binding energy between faces includes that of their potentials, and spectra wouldn't show it as it stands. Members can differ in their site and coverage, and their own records have the known errors."], "members": [{"member": "amorphous SiO₂ with 4.1 Si–CH₃ per nm²", "note": "1s of F, bonded to Si of the surface; counted from free F2's F bonded to F; its sort is unchecked against measurements", "r²SCAN": -5.09, "HSE06": -5.14, "PBEsol": -5.25}, {"member": "amorphous SiO₂ with 4.1 OH per nm²", "note": "1s of F, bonded to O of the surface; counted from free F2's F bonded to F; its own record has a doubt; its sort is unchecked against measurements. Its energy was slow to settle, probably as electrons drifted into a level that the hole pulls down, so every functional's value may include some or all of that transfer. Its values, but for PBEsol's, are from a second start, which stops sooner, with less transfer of electrons, and where a transfer is real the first may be the better.", "r²SCAN": -3.93, "HSE06": -3.54, "PBEsol": -4.25}, {"member": "dried amorphous SiO₂, with strained, exposed Si and 1.4 free OH per nm²", "note": "1s of F, bonded to Si of the surface; the mean of 1 at -4.46 and 1 at -3.93 in r²SCAN; counted from free F2's F bonded to F; its sort is unchecked against measurements", "r²SCAN": -4.2, "HSE06": -4.21, "PBEsol": -4.34}], "agreement": {"margin": 0.1, "all methods": {"on_each_member's_sign": {"agree": 3, "disagree": 0}, "on_each_pair's_order": {"agree": 2, "disagree": 0, "too_close_to_tell": 1}}, "HSE06 against r²SCAN": {"on_each_member's_sign": {"agree": 3, "disagree": 0}, "on_each_pair's_order": {"agree": 3, "disagree": 0}, "mean_difference": 0.11, "mean_absolute_difference_as_percent_of_the_mean_size": 3.4, "mean_absolute_difference_in_changes_between_members_as_percent_of_their_mean_size": 37.9}, "PBEsol against r²SCAN": {"on_each_member's_sign": {"agree": 3, "disagree": 0}, "on_each_pair's_order": {"agree": 2, "disagree": 0, "too_close_to_tell": 1}, "mean_difference": -0.207, "mean_absolute_difference_as_percent_of_the_mean_size": 4.7, "mean_absolute_difference_in_changes_between_members_as_percent_of_their_mean_size": 15.5}}}, {"quantity": "shift from the substrate's own line, of a surface atom that the species has changed, in eV", "methods_and_checks": ["Plane-wave PAW DFT in VASP 6.6.1, as the difference of total energies with and without a core hole, corrected on a surface for the hole's periodic images. Each functional takes the same structure, which r²SCAN+rVV10 in our DFT code relaxed, mostly from a learned potential's proposal. Each element's binding energies are tied to one measured line, so the functionals' agreement on their size shows little, and it's their changes between members that test them. The runs have a frozen core, and on our test molecules r²SCAN's 2p shifts of Al, Si, P and S were on average 6 to 7% larger than all-electron PySCF's, by up to 0.6 eV, and some metals' were off by as large a share or more. A small shift whose initial- and final-state parts nearly cancel can be off by a larger one. A member with unlike atoms of an element gives the sort that its note names. Unless the quantity names an element, that atom can be of another element from one member to the next, as the one that binds comes first. Outside metals each face has its own zero, its vacuum level, so a change of binding energy between faces includes that of their potentials, and spectra wouldn't show it as it stands. Members can differ in their site and coverage, and their own records have the known errors."], "members": [{"member": "amorphous SiO₂ with 4.1 Si–CH₃ per nm²", "note": "2p3/2 of surface Si bonded to 2 O and C, and to F of the species; its sort is unchecked against measurements", "r²SCAN": -0.37, "HSE06": -0.35, "PBEsol": -0.31}, {"member": "amorphous SiO₂ with 4.1 OH per nm²", "note": "2p3/2 of surface Si bonded to 3 O, and to F of the species; its sort is unchecked against measurements", "r²SCAN": 0.28, "HSE06": 0.29, "PBEsol": 0.29}, {"member": "dried amorphous SiO₂, with strained, exposed Si and 1.4 free OH per nm²", "note": "2p3/2 of surface Si bonded to 3 O, and to F of the species; the mean of 1 at 0.41 and 1 at 0.74 in r²SCAN; its sort is unchecked against measurements", "r²SCAN": 0.58, "HSE06": 0.62, "PBEsol": 0.56}], "agreement": {"margin": 0.1, "all methods": {"on_each_member's_sign": {"agree": 3, "disagree": 0}, "on_each_pair's_order": {"agree": 3, "disagree": 0}}, "HSE06 against r²SCAN": {"on_each_member's_sign": {"agree": 3, "disagree": 0}, "on_each_pair's_order": {"agree": 3, "disagree": 0}, "mean_difference": 0.0233, "mean_absolute_difference_as_percent_of_the_mean_size": 5.7, "mean_absolute_difference_in_changes_between_members_as_percent_of_their_mean_size": 3.2}, "PBEsol against r²SCAN": {"on_each_member's_sign": {"agree": 3, "disagree": 0}, "on_each_pair's_order": {"agree": 3, "disagree": 0}, "mean_difference": 0.0167, "mean_absolute_difference_as_percent_of_the_mean_size": 7.3, "mean_absolute_difference_in_changes_between_members_as_percent_of_their_mean_size": 8.4}}}]}